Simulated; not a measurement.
{"property": "hyperfine couplings of a paramagnetic defect, as ESR and ENDOR would see them", "host": "rutile TiO₂", "formula": "TiO2", "defect": "Al on a site of Ti", "symbol": "Al_Ti", "charge": 0, "spin_S": "1/2", "method": "Every coupling is calculated by DFT, and not measured, in the plane-wave PAW program VASP 6.6.1 (a patched build), with the tensors as in Szász, Hornos, Marsman and Gali (Phys. Rev. B 88, 075202). Each is under its method's name: the screened hybrid HSE06; DD-PBE0, an unscreened hybrid with a share of 1/ε∞ = 0.143 of exact exchange (with ε∞ from r²SCAN in our DFT code); the meta-GGA r²SCAN; or the GGA PBEsol. With less exact exchange a trapped carrier tends to spread further. The cell has 144 sites, on r²SCAN's lattice from our DFT code, with the Γ point alone, a cutoff of 400 eV and the PAW files Al_GW, O and Ti_sv. The starting structure and the spin came from an earlier search over sites, shapes and spins, in r²SCAN and HSE06 in our DFT code. HSE06 relaxed it at that spin, aiming at forces under 0.05 eV/Å. Each method was then made self-consistent at that one structure and spin, from HSE06's orbitals. The contact term includes VASP's perturbative term for the core's polarisation at O and Ti, which VASP finds with a GGA's potential in every method. It leaves out the frozen core's polarisation at Al. The calculation is scalar-relativistic, with no spin–orbit coupling, and so has no g shift and no orbital term. It has no vibrations either. Nuclear spins, moments and abundances are from EasySpin's table, after Stone (IAEA INDC(NDS)-0658 and 0650).", "lab_check": "For nuclei other than transition-metal guests' own, the method passed its check against 73 measured couplings of 45 centres: HSE06's median error in a coupling's size was 7%, with 65 within 30%. DD-PBE0's was 7%, r²SCAN's 10% and PBEsol's 19%. HSE06's median error in 16 measured quadrupole couplings' sizes was 8%, and 58 of 71 centres had the point group of their source's model. Signs weren't checked, and many of the measured values were read from abstracts or from others' tables. Another 8 measured centres have no finished calculation.", "known_error": "In tests in HSE06 on a few centres, the largest coupling of the atom with the most spin changed by up to 7% in a cell twice as large (5 centres, in SiC, AlN, Si₃N₄ and HfO₂), by up to 3% with a higher cutoff and finer grids (9 centres), and by under 1% when relaxed further (10). In the first two of those tests, weaker couplings changed by up to 11% and 6%. All of those were at the Γ point. For five more centres in smaller cells of InGaZnO₄, In₂O₃ and ZnO, three of them at a mean-value point, the higher cutoff and finer grids changed none by over 4%. In narrower gaps the spin reaches further, and the errors are larger: for Se⁺ in Si, in PBEsol, 512 sites on a mesh changed the nearest Si's coupling by about 20%, and a weaker one by over a factor of two. Each PAW file was tested on a few small radicals or free ions, against all-electron X2C in PySCF in the same functional, with the coupling's operator by our own code. Each isotope below has VASP's error in a for the worst test with s-like spin, and for the worst with pure p or d spin, whose a comes from polarisation alone, where there was such a test. Those errors are percentages of the all-electron HSE06 value, and a positive one lies on the side away from zero. With p or d spin, much of r²SCAN's and PBEsol's difference from HSE06 in a is this error in the core's treatment, so b and the atoms' spins compare the functionals more fairly. The field gradients weren't tested in that way. Quadrupole couplings of B, Zn, Ga, Ge and In may be somewhat off. Searching 61 defects again, with three times the random moves, found a lower state at 7 of their 183 stable charges (4%).", "definitions": "Couplings are for H = S·A·I, with the state's whole spin S, and include the sign of the isotope's magnetic moment. The isotropic part a is the contact term. The axial part b is half of the dipolar principal value of largest size, so an axial tensor has a + 2b along its axis and a − b across it. At g = 2, 28.0 MHz splits a line by 1 mT. Vzz is the electric field gradient's principal value of largest size, and η is |Vxx − Vyy|/|Vzz|. In the methods other than HSE06, b and Vzz are from the principal values whose axes lie nearest to HSE06's. An atom's spin is the net spin, in electrons, of all the space that is nearer to it than to any other atom, so a vacancy's is shared among its neighbours. The parts by angular momentum are those within its PAW sphere, which misses much of a diffuse orbital and can take in some of a neighbour's. Places are in Å from the defect's middle. They and the axes are in the Cartesian frame of the primitive cell below. A small v is a vacancy.", "notes": ["The quadrupole coupling of Al may be somewhat too small, through its PAW file."], "structure_in_HSE06": {"in_words": "One Al lies on a 6-fold site of Ti, with 6 O at 1.87 to 1.95 Å.", "atoms_as_element_x_y_z_spin": ["Al 0.00 0.00 0.00 -0.01", "O 0.86 -0.85 -1.42 0.00", "O 0.85 -0.84 1.48 0.00", "O -0.91 0.92 -1.41 0.00", "O -1.42 -1.32 0.05 0.02", "O 1.32 1.42 0.06 0.03", "O -0.93 0.94 1.44 0.88"]}, "spin_on_all_atoms_by_element": {"HSE06": {"Al": -0.01, "O": 1.05, "Ti": -0.05}, "DD-PBE0": {"Al": -0.01, "O": 1.06, "Ti": -0.06}, "r²SCAN": {"Al": -0.01, "O": 1.07, "Ti": -0.07}, "PBEsol": {"Al": 0.0, "O": 1.09, "Ti": -0.09}}, "isotopes": {"²⁷Al": {"I": "5/2", "γ/2π_MHz/T": 11.103, "Q_barn": 0.1466, "natural_abundance_percent": 100.0, "tests_on_radicals": {"with s-like spin": {"all_electron_a_in_HSE06_MHz": 640, "VASP's_error_percent": {"HSE06": -1, "r²SCAN": -5, "PBEsol": 0}}, "with pure p spin": {"all_electron_a_in_HSE06_MHz": -118, "VASP's_error_percent": {"HSE06": 4, "r²SCAN": 11, "PBEsol": -4}}, "VASP's_error_in_b_in_HSE06_percent": 0}}, "¹⁷O": {"I": "5/2", "γ/2π_MHz/T": -5.774, "Q_barn": -0.0256, "natural_abundance_percent": 0.038, "tests_on_radicals": {"with s-like spin": {"all_electron_a_in_HSE06_MHz": -275, "VASP's_error_percent": {"HSE06": 3, "r²SCAN": 15, "PBEsol": 6}}, "with pure p spin": {"all_electron_a_in_HSE06_MHz": -58.8, "VASP's_error_percent": {"HSE06": 5, "r²SCAN": 69, "PBEsol": 19}}, "VASP's_error_in_b_in_HSE06_percent": 2}}, "⁴⁷Ti": {"I": "5/2", "γ/2π_MHz/T": -2.404, "Q_barn": 0.302, "natural_abundance_percent": 7.44, "tests_on_radicals": {"with pure d spin": {"all_electron_a_in_HSE06_MHz": 54.8, "VASP's_error_percent": {"HSE06": 21, "r²SCAN": -7}}, "with s-like spin": {"all_electron_a_in_HSE06_MHz": -40.1, "VASP's_error_percent": {"HSE06": -18, "r²SCAN": 28, "PBEsol": -20}}, "VASP's_error_in_b_in_HSE06_percent": 6}}}, "about_the_shells": "No symmetry was imposed on the runs. The approximate point group has those of the crystal's operations that keep the nearby atoms within 0.07 Å (0.2 Å in a flexible network, if its bonds match), and the main spins and their couplings within 15%, in HSE06 or on a mesh if one was run. Spins and tensors are averaged over it, since the supercell and its k-point often have less symmetry than the defect. Where they split like nuclei by more than that, the group found is too low. A shell is the nuclei of one element that lie about as far from the defect's middle and whose principal values match within about 5% of the largest, by symmetry or by chance. Its values are their mean, and its place, neighbours and axis are those of one of them. Only the defect's own atoms, those with the most spin and the most strongly coupled are given, and none that lies nearly as close to the defect's image in the next cell. The values are for one frozen structure, whose spin can be gathered on fewer atoms than ESR finds. A real centre that hops or tunnels between like distortions shows their average, and one on another of the host's sites may differ.", "approximate_point_group": "C1", "shells": [{"nucleus": "²⁷Al", "count": 1, "role": "the defect's own", "place_Å": "0.00 0.00 0.00", "from_the_nearest_atom_with_the_most_spin_Å": 1.95, "neighbours": "6 O at 1.87 to 1.95 Å", "spin_on_each_atom": {"HSE06": -0.006, "DD-PBE0": -0.006, "r²SCAN": -0.007, "PBEsol": -0.004}, "spin_in_its_sphere_in_HSE06": {"s": -0.002, "p": -0.004, "d": -0.001}, "isotropic_a_MHz": {"HSE06": -18.6, "DD-PBE0": -18.0, "r²SCAN": -18.6, "PBEsol": -15.8}, "axial_b_MHz": {"HSE06": 1.07, "DD-PBE0": 1.02, "r²SCAN": 0.88, "PBEsol": 0.66}, "principal_values_in_HSE06_MHz": [-19.8, -19.6, -16.5], "axis_of_b_in_HSE06": "-0.42 0.43 0.80", "quadrupole_coupling_eQVzz/h_MHz": {"HSE06": -2.64, "DD-PBE0": -2.65, "r²SCAN": -2.58, "PBEsol": -3.02}, "η_in_HSE06": 0.56}, {"nucleus": "¹⁷O", "count": 1, "role": "the one with the most spin in HSE06", "place_Å": "-0.93 0.94 1.44", "neighbours": "1 Al at 1.95 Å and 2 Ti at 2.16 to 2.17 Å", "spin_on_each_atom": {"HSE06": 0.883, "DD-PBE0": 0.815, "r²SCAN": 0.79, "PBEsol": 0.554}, "spin_in_its_sphere_in_HSE06": {"s": 0.013, "p": 0.705}, "isotropic_a_MHz": {"HSE06": -52.5, "DD-PBE0": -41.8, "r²SCAN": -97.5, "PBEsol": -22.0}, "core's_part_of_a_in_HSE06_MHz": 112, "axial_b_MHz": {"HSE06": -131, "DD-PBE0": -122, "r²SCAN": -118, "PBEsol": -80.3}, "principal_values_in_HSE06_MHz": [-314, 78.7, 77.5], "axis_of_b_in_HSE06": "0.72 0.70 0.00", "quadrupole_coupling_eQVzz/h_MHz": {"HSE06": -14.3, "DD-PBE0": -13.0, "r²SCAN": -12.5, "PBEsol": -7.32}, "η_in_HSE06": 0.1}, {"nucleus": "¹⁷O", "count": 1, "place_Å": "1.32 1.42 0.06", "from_the_nearest_atom_with_the_most_spin_Å": 2.69, "neighbours": "2 Ti at 1.89 to 1.98 Å and 1 Al at 1.94 Å", "spin_on_each_atom": {"HSE06": 0.025, "DD-PBE0": 0.033, "r²SCAN": 0.034, "PBEsol": 0.037}, "spin_in_its_sphere_in_HSE06": {"s": 0.001, "p": 0.023}, "isotropic_a_MHz": {"HSE06": -6.11, "DD-PBE0": -5.21, "r²SCAN": -7.31, "PBEsol": -3.26}, "core's_part_of_a_in_HSE06_MHz": 3.74, "axial_b_MHz": {"HSE06": -4.65, "DD-PBE0": -5.69, "r²SCAN": -5.97, "PBEsol": -5.96}, "principal_values_in_HSE06_MHz": [-15.4, -1.58, -1.34], "axis_of_b_in_HSE06": "0.88 -0.13 -0.47", "quadrupole_coupling_eQVzz/h_MHz": {"HSE06": -1.98, "DD-PBE0": -1.86, "r²SCAN": -1.71, "PBEsol": -1.53}, "η_in_HSE06": 0.88}, {"nucleus": "¹⁷O", "count": 1, "place_Å": "-1.42 -1.32 0.05", "from_the_nearest_atom_with_the_most_spin_Å": 2.7, "neighbours": "2 Ti at 1.92 to 1.94 Å and 1 Al at 1.94 Å", "spin_on_each_atom": {"HSE06": 0.022, "DD-PBE0": 0.029, "r²SCAN": 0.03, "PBEsol": 0.034}, "spin_in_its_sphere_in_HSE06": {"s": 0.001, "p": 0.02}, "isotropic_a_MHz": {"HSE06": -5.74, "DD-PBE0": -4.91, "r²SCAN": -6.78, "PBEsol": -3.02}, "core's_part_of_a_in_HSE06_MHz": 3.27, "axial_b_MHz": {"HSE06": -4.14, "DD-PBE0": -5.08, "r²SCAN": -5.36, "PBEsol": -5.4}, "principal_values_in_HSE06_MHz": [-14.0, -1.69, -1.52], "axis_of_b_in_HSE06": "-0.10 0.88 0.47", "quadrupole_coupling_eQVzz/h_MHz": {"HSE06": 1.93, "DD-PBE0": 1.66, "r²SCAN": 1.53, "PBEsol": 1.12}, "η_in_HSE06": 0.99}, {"nucleus": "¹⁷O", "count": 2, "place_Å": "1.33 1.44 2.97", "from_the_nearest_atom_with_the_most_spin_Å": 2.77, "neighbours": "3 Ti at 1.90 to 2.02 Å", "spin_on_each_atom": {"HSE06": 0.022, "DD-PBE0": 0.028, "r²SCAN": 0.029, "PBEsol": 0.033}, "spin_in_its_sphere_in_HSE06": {"s": 0.001, "p": 0.02}, "isotropic_a_MHz": {"HSE06": -4.97, "DD-PBE0": -4.34, "r²SCAN": -6.09, "PBEsol": -3.11}, "core's_part_of_a_in_HSE06_MHz": 3.29, "axial_b_MHz": {"HSE06": -4.08, "DD-PBE0": -4.9, "r²SCAN": -5.14, "PBEsol": -5.37}, "principal_values_in_HSE06_MHz": [-13.1, -1.02, -0.76], "axis_of_b_in_HSE06": "0.87 -0.14 0.47", "quadrupole_coupling_eQVzz/h_MHz": {"HSE06": 1.71, "DD-PBE0": 1.43, "r²SCAN": 1.31, "PBEsol": 0.87}, "η_in_HSE06": 0.9}, {"nucleus": "¹⁷O", "count": 2, "place_Å": "-3.22 1.45 0.05", "from_the_nearest_atom_with_the_most_spin_Å": 2.73, "neighbours": "3 Ti at 1.95 to 1.96 Å", "spin_on_each_atom": {"HSE06": 0.018, "DD-PBE0": 0.025, "r²SCAN": 0.026, "PBEsol": 0.033}, "spin_in_its_sphere_in_HSE06": {"s": 0.001, "p": 0.017}, "isotropic_a_MHz": {"HSE06": -3.14, "DD-PBE0": -2.93, "r²SCAN": -4.46, "PBEsol": -2.33}, "core's_part_of_a_in_HSE06_MHz": 2.77, "axial_b_MHz": {"HSE06": -3.48, "DD-PBE0": -4.49, "r²SCAN": -4.7, "PBEsol": -5.42}, "principal_values_in_HSE06_MHz": [-10.1, 0.39, 0.29], "axis_of_b_in_HSE06": "0.79 -0.44 0.44", "quadrupole_coupling_eQVzz/h_MHz": {"HSE06": 1.79, "DD-PBE0": 1.55, "r²SCAN": 1.43, "PBEsol": 1.14}, "η_in_HSE06": 0.7}, {"nucleus": "⁴⁷Ti", "count": 1, "place_Å": "0.05 -0.07 3.07", "from_the_nearest_atom_with_the_most_spin_Å": 2.16, "neighbours": "6 O at 1.82 to 2.16 Å", "spin_on_each_atom": {"HSE06": -0.015, "DD-PBE0": -0.016, "r²SCAN": -0.017, "PBEsol": -0.014}, "spin_in_its_sphere_in_HSE06": {"s": -0.001, "p": -0.003, "d": -0.013}, "isotropic_a_MHz": {"HSE06": 2.75, "DD-PBE0": 2.41, "r²SCAN": 3.51, "PBEsol": 1.85}, "core's_part_of_a_in_HSE06_MHz": -0.73, "axial_b_MHz": {"HSE06": 0.17, "DD-PBE0": 0.15, "r²SCAN": 0.22, "PBEsol": 0.13}, "principal_values_in_HSE06_MHz": [3.1, 2.74, 2.42], "quadrupole_coupling_eQVzz/h_MHz": {"HSE06": 23.0, "DD-PBE0": 22.0, "r²SCAN": 21.7, "PBEsol": 19.3}, "η_in_HSE06": 0.77}, {"nucleus": "⁴⁷Ti", "count": 1, "place_Å": "-2.43 2.50 1.50", "from_the_nearest_atom_with_the_most_spin_Å": 2.17, "neighbours": "6 O at 1.84 to 2.17 Å", "spin_on_each_atom": {"HSE06": -0.018, "DD-PBE0": -0.02, "r²SCAN": -0.021, "PBEsol": -0.018}, "spin_in_its_sphere_in_HSE06": {"s": -0.001, "p": -0.003, "d": -0.017}, "isotropic_a_MHz": {"HSE06": 2.68, "DD-PBE0": 2.34, "r²SCAN": 3.59, "PBEsol": 1.78}, "core's_part_of_a_in_HSE06_MHz": -0.9, "axial_b_MHz": {"HSE06": -0.16, "DD-PBE0": -0.16, "r²SCAN": -0.21, "PBEsol": -0.15}, "principal_values_in_HSE06_MHz": [2.97, 2.7, 2.37], "quadrupole_coupling_eQVzz/h_MHz": {"HSE06": -18.3, "DD-PBE0": -16.4, "r²SCAN": -16.1, "PBEsol": -11.2}, "η_in_HSE06": 0.6}], "agreement_between_methods": {"about": "Each is against HSE06. The overlap is 1 − Σ|s − s′|/Σ(|s| + |s′|) over all atoms, and is 1 where their spins are the same. The counts and the mean are over the shells above that have a principal value of 5 MHz or more in HSE06, and the mean is of the changes' sizes, in the principal value whose axis lies nearest to that of HSE06's largest.", "DD-PBE0": {"overlap_of_the_atoms'_spins": 0.93, "shells_with_the_same_sign_of_a": "6 of 6", "same_strongest_shell": true, "mean_change_in_the_largest_principal_value_percent": 9}, "r²SCAN": {"overlap_of_the_atoms'_spins": 0.9, "shells_with_the_same_sign_of_a": "6 of 6", "same_strongest_shell": true, "mean_change_in_the_largest_principal_value_percent": 20}, "PBEsol": {"overlap_of_the_atoms'_spins": 0.68, "shells_with_the_same_sign_of_a": "6 of 6", "same_strongest_shell": true, "mean_change_in_the_largest_principal_value_percent": 16}}, "host_crystal": {"space_group": "P4_2/mnm", "primitive_cell_Å": ["0.0000 0.0000 2.9532", "4.5962 0.0000 0.0000", "0.0000 4.5962 0.0000"], "supercell_matrix": [[3, 0, 2], [-3, 2, 0], [-3, 0, 2]], "nearest_image_Å": 12.8}, "run_times": ["a rough start in PBEsol or PBEsol+U, an HSE06 relaxation, and the couplings in HSE06 and then in the three other methods, in VASP (144 atoms): 6,864 s on 16 vCPUs (AMD EPYC)."]}